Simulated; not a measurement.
{"formula": "Y4PdAu3", "space_group": "Pmm2", "property": "Bader charges", "method": {"name": "r²SCAN, with Bader's analysis of the density", "program": "our DFT code", "known_error": "In our tests on over 100 crystals, our DFT code's and VASP's mean charges of an element differed by 0.01 e in the median, and by about 0.3 e at most, in perchlorates, where our DFT code's match a calculation with all the electrons."}, "notes": ["Sites are numbered by element in the order of the structure's list, and are given only where an element's atoms differ by 0.05 e or more.", "A Bader charge is not an oxidation state: in a salt it's usually smaller, and in an alloy it also counts how the atoms share the space.", "Our own script averages the atoms' charges, and gives any maximum of the density on a bond between two like atoms of a non-metal or metalloid to those atoms.", "Electrons between the atoms, as in an electride, count as an atom's unless the density has a maximum there.", "The values leave out spin–orbit coupling."], "values": {"mean_charges_e": {"Y": 1.72, "Pd": -1.63, "Au": -1.75}, "charges_of_unlike_sites_e": {"Y1": 1.71, "Y2": 1.74, "Y3": 1.72, "Y4": 1.69}, "mean_basin_volumes_Å3": {"Y": 16.2, "Pd": 29.0, "Au": 31.4}}, "structure": {"cell": {"a": 3.755, "b": 4.638, "c": 10.779}, "sites": [["Y", "1a", 0, 0, 0], ["Y", "1b", 0, 0.5, 0.2829], ["Y", "1c", 0.5, 0, 0.5106], ["Y", "1d", 0.5, 0.5, 0.7796], ["Pd", "1a", 0, 0, 0.729], ["Au", "1b", 0, 0.5, 0.5595], ["Au", "1c", 0.5, 0, 0.2318], ["Au", "1d", 0.5, 0.5, 0.0554]], "relaxed_in": "r²SCAN", "starting_structure": "a calculated one from the Alexandria database"}, "ground_state": {"method": "r²SCAN", "program": "our DFT code", "energy_above_hull_meV_per_atom": 0, "magnetic_order": "none"}, "run_times": {"this_property": ["Our DFT code, r²SCAN single point with Bader charges (8 atoms, 480 k-points): 47 s on 4 vCPUs (AMD EPYC)."]}}